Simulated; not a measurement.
{"formula": "Rb3PdF5", "space_group": "P4/mbm", "property": "electronic permittivity and Born charges", "method": {"name": "HSE06 perturbation theory, with the ions held, on the structure from r²SCAN", "program": "dft", "known_error": "In our tests of HSE06 on 19 crystals without moments, the electronic permittivity was typically 2% from the measured one, and at worst 35% too low."}, "notes": ["The indices and the reflectance, at normal incidence, hold well below the gap and above the vibrations, and the polarisability is by Clausius and Mossotti's relation. A single permittivity is a mean over directions, and the single index and the reflectance follow from the mean electronic permittivity. The principal indices are listed lowest first, and the birefringence is their spread.", "Tensors have x along a and y in the plane of a and b, and a Born tensor is that of the atom at its site's listed position, with a row for each direction of the field. An element's sites are numbered in the structure's order.", "The remaining notes are on the crystal's structure and ground state.", "In our tests on compounds of Rh, Ir, Pd, Pt or Au with oxygen or a halogen, the gap in r²SCAN was typically 30 to 50% narrower than HSE06's, which may itself be too wide."], "caution": "Some of these results are doubtful; see the notes after them.", "structure": {"cell": {"a": 7.404, "c": 6.423}, "sites": [["Rb", "2a", 0, 0, 0], ["Rb", "4h", 0.1724, 0.6724, 0.5], ["Pd", "2d", 0, 0.5, 0], ["F", "2b", 0, 0, 0.5], ["F", "8k", 0.3652, 0.8652, 0.2119]], "relaxed_in": "r²SCAN", "starting_structure": "a calculated one from the Materials Project"}, "values": {"electronic_permittivity": 2.21, "refractive_index": 1.49, "principal_refractive_indices": [1.478, 1.478, 1.503], "birefringence": 0.024, "reflectance_below_the_gap": 0.038, "electronic_polarisability_Å3_per_formula_unit": 12.1, "electronic_permittivity_tensor": [[2.19, 0, 0], [0, 2.19, 0], [0, 0, 2.26]], "born_charges_e": [{"site": "Rb1", "mean": 1.23, "tensor": [[1.26, -0.04, 0], [0.04, 1.26, 0], [0, 0, 1.17]]}, {"site": "Rb2", "mean": 1.27, "tensor": [[1.27, 0.02, 0], [0.02, 1.27, 0], [0, 0, 1.27]]}, {"site": "Pd", "mean": 1.53, "tensor": [[1.19, -1.01, 0], [-1.01, 1.19, 0], [0, 0, 2.2]]}, {"site": "F1", "mean": -1.22, "tensor": [[-1.28, 0.06, 0], [-0.06, -1.28, 0], [0, 0, -1.11]]}, {"site": "F2", "mean": -1.02, "tensor": [[-0.93, -0.26, 0.34], [-0.26, -0.93, 0.34], [0.36, 0.36, -1.2]]}]}, "ground_state": {"method": "r²SCAN", "program": "dft", "energy_above_hull_meV_per_atom": 8, "magnetic_order": "none"}, "notes_on_the_results": {"notes": ["The structure's stability wasn't tested in HSE06. In r²SCAN a vibration at Γ is imaginary, at 60i cm⁻¹."]}, "run_times": {"this_property": ["HSE06 single point (18 atoms, 3×3×3 k-mesh): 10 s on 16 vCPUs (AMD EPYC).", "HSE06 DFPT permittivity and Born charges with their ground state (18 atoms, 3×3×3 k-mesh, further k-points of its own for the field's response): 68 s on 32 vCPUs (Intel Xeon).", "Together these used 39 vCPU-minutes."]}}